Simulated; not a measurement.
{"formula": "Tl2Fe2Cl7", "space_group": "Cm", "property": "band gap and magnetic moments under pressure", "method": {"name": "r²SCAN+U+rVV10 (U = 2.5 eV on Fe), from cells of slightly less and more volume with the shape and atoms relaxed, at 0 K", "program": "dft", "known_error": "In our tests of r²SCAN on nine mostly stiff crystals without moments, the gap's dE/d ln V was on average 1.0 eV from the measured one and its dE/dP 7 meV per GPa, though a soft crystal's error per GPa can be many times that, and those tests say nothing of a magnet's slopes."}, "notes": ["The slopes leave out spin–orbit coupling, which can change them.", "The remaining notes are on the crystal's structure and ground state.", "In our tests on five chlorides and bromides, the gap in r²SCAN with a U was up to 1.5 eV too narrow.", "r²SCAN+U+rVV10 can choose the wrong magnetic order, or give one to a crystal that really has none.", "With a U, an order of the d orbitals can distort a crystal far more than it really does."], "caution": "Some of these results are doubtful; see the notes after them.", "values": {"gap_slope_with_pressure_meV_per_GPa": -136, "gap_slope_with_log_volume_eV": 1.01, "least_direct_gap_slope_with_log_volume_eV": 0.28, "log_moment_slope_with_log_volume": 0.03, "hydrostatic_bulk_modulus_GPa": 7.4}, "structure": {"cell": {"a": 10.003, "b": 10.396, "c": 6.585, "beta": 106.19}, "sites": [["Tl", "4b", 0, 0.2432, 0], ["Fe", "2a", 0.2489, 0, 0.4477], ["Fe", "2a", 0.6648, 0, 0.5338], ["Cl", "2a", 0.0195, 0, 0.3556], ["Cl", "2a", 0.3352, 0, 0.7958], ["Cl", "2a", 0.6474, 0, 0.1884], ["Cl", "4b", 0.1845, 0.3146, 0.7095], ["Cl", "4b", 0.3207, 0.1721, 0.3094]], "relaxed_in": "r²SCAN+U+rVV10 (U = 2.5 eV on Fe)", "starting_structure": "a calculated one from the Open Quantum Materials Database"}, "ground_state": {"method": "r²SCAN+U+rVV10", "program": "dft", "energy_above_hull_meV_per_atom": 86, "band_gap_eV": 1.79, "band_gap_with_spin_orbit_eV": 1.78, "magnetic_order": "ferrimagnetic", "kind_of_order_is_decided_in_this_method": false}, "notes_on_the_results": {"notes": ["With 2% less and more volume (steps of 0.02 in ln V), and the shape and atoms relaxed, in the same magnetic order, the pressure changes by +0.15 and −0.14 GPa, which is a bulk modulus of 7.4 GPa. Each 1% of volume changes a by 0.55%, b by 0.66% and c by 0.01%, and the angles too.", "The r²SCAN+U+rVV10 gap changes by −22 meV when squeezed and by +19 meV when stretched, so dE/d ln V is 1.01 eV and dE/dP is −136.4 meV per GPa.", "The least direct gap changes by −5 meV when squeezed and by +6 meV when stretched, so its dE/d ln V is 0.28 eV and its dE/dP is −38.0 meV per GPa.", "The integral of the spin density's size, which is 0.82 μB per atom, changes by −0.06% when squeezed and by +0.05% when stretched, so d ln m/d ln V is 0.03. The net moment doesn't change.", "A slope of under 1 eV in the volume is within the method's error, so even its sign is unsure.", "The remaining notes are on the crystal's structure and ground state.", "The crystal's relaxation moved far from the starting structure.", "The crystal's relaxation began in space group C2/m with 11 atoms in the primitive cell, and didn't keep that symmetry.", "Against the structure on which the magnetic orders were first compared, the lowest one's relaxation shifts atoms by up to 0.97 Å."]}, "run_times": {"this_property": ["r²SCAN+U+rVV10 relaxation in a fixed cell, 9 runs (11 atoms, 120 k-points, spin-polarised): from 30 s (1 step) to 3.0 min (5 steps) on 16 vCPUs (Intel Xeon), summing to 15 min.", "r²SCAN+U+rVV10 single point with band energies, 3 runs (11 atoms, 120 k-points, spin-polarised): from 28 s (bands at 50 k-points) to 39 s (bands at 48 k-points) on 16 vCPUs (Intel Xeon), summing to 99 s.", "Together these used 4.3 vCPU-hours."]}}